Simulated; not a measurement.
{"formula": "BaUCl6", "space_group": "R-3", "property": "magnetic ordering temperature, exchange couplings and magnons", "method": {"name": "r²SCAN+U (U = 1 eV on uranium) fit to collinear orders' energies, with a classical Monte Carlo", "program": "The DFT code and UppASD 6.0.2", "known_error": "Our tests had too few crystals with such spins to give its error."}, "notes": ["These values belong to the calculated collinear order, which may well not be the real one, and another order would have others.", "The couplings are from the energies of collinear orders, with the relaxed crystal held. 10 runs were made, in cells of up to 32 atoms. The k-meshes have 12 to 25 points.", "The remaining notes are on the crystal's structure and ground state.", "The ground state's moments on uranium are the spins alone, without the orbital moments that spin–orbit coupling brings. The real moments on uranium, and their order, may be quite different, or they may vanish.", "In our tests on UO₂, CeO₂ and CeF₃, the gap in r²SCAN+U was about 1 to 3 eV too narrow (against the measured gaps in Chen and Kaltsoyannis, J. Phys. Chem. C 126, 11426, 2022; Lukens et al., Chemical Science, 2023; and Itoh et al., Journal of Luminescence, 2009).", "With spin–orbit coupling a gap in r²SCAN+U is usually too narrow, so it needn't be nearer the real one than the gap without.", "r²SCAN+U can choose the wrong magnetic order, or give one to a crystal that really has none."], "caution": "Some of these results are doubtful; see the notes after them.", "values": {"curie_temperature_K": null}, "structure": {"cell": {"a": 6.872, "c": 19.933}, "sites": [["Ba", "3a", 0, 0, 0], ["U", "3b", 0, 0, 0.5], ["Cl", "18f", 0.0318, 0.3256, 0.4223]], "relaxed_in": "r²SCAN+U (U = 1 eV on uranium)", "starting_structure": "a calculated one from the Alexandria database"}, "ground_state": {"method": "r²SCAN+U", "program": "dft", "energy_above_hull_meV_per_atom": 34, "magnetic_order": "ferromagnetic", "kind_of_order_is_decided_in_this_method": false}, "notes_on_the_results": {"notes": ["The fit is too poor for any of the figures below to be given as a value. Such a misfit comes from couplings of more than two spins, from orbitals that are filled differently in different orders, or from longer couplings than could be fitted.", "They are fitted to E = −Σ J e·e over pairs of unit vectors, so a positive J favours parallel spins. There are 2 couplings, out to 7.7 Å, which take in those of longer bonds. Of the couplings, 1 is too small to tell from none, and taken as none. The fit misses the energies by 0.01 meV per spin, where those energies span 0.04 meV per spin. The spins are U 2.0 μB, by the orders' net moments. Spin–orbit coupling is left out, and the functional describes the f moments of U badly, so what follows may be far from the truth.", "No coupling reaches 0.01 meV, so its spins are as good as free, and there are no values.", "The remaining notes are on the crystal's structure and ground state.", "The magnetic order is undecided, since the lowest states are too close to rank with confidence."]}, "run_times": {"this_property": ["r²SCAN+U single point, 8 runs (spin-polarised): from 18 s (16 atoms, 18 k-points) to 82 s (32 atoms, 12 k-points) on 16 vCPUs (Intel Xeon), summing to 5.5 min.", "r²SCAN+U single point, 2 runs (16 atoms, 25 k-points, spin-polarised): 51 to 63 s each on 4 vCPUs (Intel Xeon).", "Together these used 96 vCPU-minutes."]}}